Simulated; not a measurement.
{"formula": "Sr6Ga2Sn", "space_group": "Immm", "property": "orbital make-up of the electronic states", "method": {"name": "r²SCAN, with Löwdin's projections of the states", "program": "our DFT code", "known_error": "In our tests on 61 crystals, our DFT code and VASP agreed within 0.05 eV on a centre and 1 point on a share nine times in ten, but another choice of orbitals often changes a share by 10 to 60% of itself, and typically moves a centre by 0.1 eV, or by 0.3 for an early metal's d and 0.7 for a metal's p."}, "notes": ["Our DFT code projects the states on free atoms' orbitals, made orthogonal by Löwdin's method, and our own script averages over energy, so counts and shares are approximate.", "The values leave out spin–orbit coupling."], "caution": "The crystal's structure or ground state is in some doubt; see the notes after the results.", "structure": {"cell": {"a": 10.558, "b": 11.081, "c": 11.662}, "sites": [["Sr", "8l", 0, 0.3107, 0.2452], ["Sr", "8m", 0.1832, 0, 0.1626], ["Sr", "8n", 0.2756, 0.3224, 0], ["Ga", "4g", 0, 0.1727, 0], ["Ga", "4i", 0, 0, 0.3915], ["Sn", "2b", 0, 0.5, 0.5], ["Sn", "2d", 0.5, 0, 0.5]], "relaxed_in": "r²SCAN", "starting_structure": "a calculated one from the Alexandria database"}, "values": {"filled_shells": null, "shares_at_the_fermi_level_percent": null}, "ground_state": {"method": "r²SCAN", "program": "our DFT code", "energy_above_hull_meV_per_atom": 51, "magnetic_order": "ferromagnetic", "kind_of_order_is_decided_in_this_method": false}, "notes_on_the_results": {"notes": ["A run for this analysis departs from the ground state's: a moment differs by 0.50 μB. So one of the two isn't converged, or they are in different states. For that reason its figures, which follow, don't count as the crystal's values. Filled states per atom, of the shells that this analysis covers, with their centre, and in brackets their mean energies around the 10% and the 90% mark: Ga 4s, 1.6 electrons at −5.67 eV (−7.02 to −3.10); Ga 4p, 3.2 electrons at −1.05 eV (−2.90 to −0.24); Sn 5s, 1.8 electrons at −6.70 eV (−7.19 to −4.58); Sn 5p, 4.2 electrons at −1.29 eV (−2.31 to −0.51). Energies are from the Fermi level, and states are counted down to −17 eV. A shell may have gaps between its marks, and a little weight in a distant band can pull either one far out.", "A run for this analysis departs from the ground state's: a moment differs by 0.50 μB. So one of the two isn't converged, or they are in different states. For that reason its figures, which follow, don't count as the crystal's values. States at the Fermi level, per eV and per atom of each element: Sr 4d 0.402, Ga 4s 0.012, Ga 4p 0.687, Sn 5s 0.012 and Sn 5p 0.137. So the states there are 54% Sr 4d, 1% Ga 4s, 31% Ga 4p, 3% Sn 5p and 11% in other orbitals. The d shell of Sr is wide enough to take in part of its neighbours' states, so its share can be too high. All the states, of both spins, per eV and atom: 0.493 at the Fermi level. Below it they average 0.675 over 0.3 eV and 0.781 over 1.5 eV, and above it 0.826 and 0.655. Within 1.5 eV of the Fermi level, and averaged over about 0.1 eV, that density is highest (1.03) at +0.25 eV, and stays above half of that from +0.03 to +0.53 eV. It is lowest (0.30) at +0.75 eV.", "The remaining notes are on the crystal's structure and ground state.", "The magnetic order is undecided, since a rougher run with opposed spins, which are slight within the atomic spheres, ended near or below parallel spins and wasn't followed up. DFT often gives a metal weak moments that the real one lacks, so this one's may not be real."]}, "run_times": {"this_property": ["Our DFT code, r²SCAN single point with density of states, 8 runs (18 atoms, 9×9×9 k-mesh for the density of states, spin-polarised): from 2.9 min (5×5×5 k-mesh) to 9.9 min (7×7×7 k-mesh) on 16 vCPUs, summing to 48 min.", "Of these, the runs added for the analysis of the shells (methods run: r²SCAN) used 5.3 vCPU-hours.", "Of these, the runs added for the analysis of the Fermi level (methods run: r²SCAN) used 7.7 vCPU-hours.", "A calculation may also rest on runs that weren't added for it."]}}